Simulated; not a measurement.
{"subject": "Diffusion of F along the Σ13 (320)[001] symmetric tilt boundary of Cu (fcc)", "series": ["Solutes and the host's own atoms diffusing along the Σ13 (320)[001] symmetric tilt boundary of Cu (fcc), in which the moving element changes", "Diffusion of F along grain boundaries of Cu (fcc), in which the boundary changes", "Diffusion of F along the Σ13 (320)[001] symmetric tilt boundary of metals, in which the host changes"], "method": "Plane-wave PAW r²SCAN, at a cutoff of 570 eV, with no spin–orbit coupling, zero-point energy, tunnelling or entropy. The periodic cell has 150 sites and one defect, 8.4 Å from its images. Its size is fixed, as are the atoms at its second boundary, 12.6 Å away. The perfect crystal's cell has 108 sites, and meshes that are about as dense. A learned potential proposed the defect's forms and the hops between them, some of several atoms at once, within about 4.5 Å of the boundary. An optimiser of ours then relaxed on r²SCAN's forces the forms that might be lowest, and the forms and saddles of the lowest routes, aiming at 0.03 eV/Å, on 6 k-points and with a Gaussian smearing of 0.25 eV. Those runs had no spin. It passed by those of the host's hops that the potential, corrected by the case's DFT results, put about 0.3 eV or more under their route's top. Hops in which atoms pass from site to site in a ring round the cell were left out. Each relaxed hop was traced from end to end, in steps that move no atom by more than about 1 Å, so a short one may have no points but its ends and its top. No frequencies were calculated. Each energy is a single point on 35 k-points, with a search for lower electronic states, extrapolated from a smearing of 0.15 eV. There the program solves a few k-points and interpolates to the rest, and the search's trials take a coarser mesh. The other methods are such single points on r²SCAN's deciding structures, on 35 k-points, scaled to their own volume of Cu: PBEsol (510 eV, lengths × 0.9964) and RPBE (510 eV, lengths × 1.0269). Lengths, charges and moments are r²SCAN's. A route is a chain of hops that carries F on without end, at least partly along the named direction, and its migration barrier is its highest point over that defect's lowest form. A guest and its vacancy or extra atom travel together, within about half the cell's width, so routes on which they part are left out. Each activation energy counts from the lowest state in its own cell, so where the boundary binds the mover it can have a higher one than the crystal and still carry more. An activation energy adds the cost of forming that defect from the lowest state of F in the same cell, with the host's atoms taken from or given to the perfect crystal.", "known_errors": "In random cases without a gap, a second search, twice as hard and on another potential, changed the easiest direction's value by 0.03 eV on average (2% of the mean value), and by over 0.1 eV in 4 of 32, and the other direction's by 0.02 eV on average (1% of the mean value), and by over 0.1 eV in 3 of 32. In tests, mostly of metals' grain boundaries, a new search in a cell of about twice the area changed the easiest direction's value by 0.15 eV on average (8% of the mean value), and by over 0.1 eV in 7 of 12, and the other direction's by 0.13 eV on average (6% of the mean value), and by over 0.1 eV in 3 of 11. One ordered boundary or interface at 0 K isn't a real one, which is more disordered and has many routes.", "lab_check": "This sort missed its lab check, of activation energies in metals. Differences between guests in one metal were off by 0.41 eV, or 148% of their measured size. Differences between metals' self-diffusion were off by 0.50 eV, or 54% of their measured size. Most guests' measurements are of the triple product, which includes segregation, and were compared with the route's top over the guest in the perfect crystal. The median of three of our higher-energy boundaries stood for a polycrystal. Each was taken in its easiest direction, though a real polycrystal needs the harder ones too.", "clean_boundary": {"method": "r²SCAN", "crystal": "fcc", "sigma": 13, "disorientation_deg": 22.62, "energy_J_m2": 0.842, "excess_volume_A": 0.23, "work_of_separation_J_m2": 3.01, "roomiest_hole_radius_A": 1.97, "roomiest_hole_radius_in_the_bulk_A": 1.79, "repeat_in_coincidence_cells": 1, "found_by": "A search of 3,648 trials on interatomic potentials, ranked by the learned PET-MAD, varied the grains' slide, the boundary's number of atoms and its repeat, at the crystal's composition. r²SCAN relaxed the lowest candidates, and this is the lowest of those that ended soundly, or the simplest that ties with it. Another form lies within 3% of its energy."}, "doubts": ["Some of these results are doubtful; see the notes after them."], "in_the_perfect_crystal": [{"defect": "F on a site", "searched": {"PET-MAD": {"starts": 5, "forms": 1}, "r²SCAN": {"forms": 1}}, "forms": [{"form": "A", "F": {"neighbours_A": {"Cu": [2.23, 2.36, 2.4, 2.41, 2.45, 2.55, 2.61, 2.7, 2.73, 2.75, 2.78, 2.89]}, "next_atom_beyond_those_A": 3.32, "Voronoi_volume_A3": 11.7, "from_the_nearest_Cu_site_A": 0.36, "Bader_charge_e": -0.75}, "over_the_lowest_form_eV": {"r²SCAN": 0.0}}], "lowest_form_over_the_lowest_state_of_F_here_eV": {"r²SCAN": 0.0, "PBEsol": 0.0, "RPBE": 0.0}}, {"defect": "F in place of Cu, with one Cu vacancy", "searched": {"PET-MAD": {"starts": 20, "forms": 7, "paths": 67}, "r²SCAN": {"forms": 2, "paths": 1, "further_tops_looked_at": 2}}, "forms": [{"form": "A", "F": {"neighbours_A": {"Cu": [2.17, 2.17, 2.18, 2.18]}, "next_atom_beyond_those_A": 2.86, "Voronoi_volume_A3": 13.8, "from_the_nearest_Cu_site_A": 1.26, "Bader_charge_e": -0.76}, "emptiest_Cu_site_before_it_was_emptied": {"neighbours_A": {"Cu": [2.53, 2.53, 2.53, 2.53, 2.53, 2.53, 2.53, 2.53, 2.53, 2.53, 2.53, 2.53]}, "next_atom_beyond_those_A": 3.58, "Voronoi_volume_A3": 11.4}, "nearest_atom_to_that_site_now_A": 1.27, "F_to_that_A": 1.27, "over_the_lowest_form_eV": {"r²SCAN": 0.0}}, {"form": "B", "F": {"neighbours_A": {"Cu": [2.22, 2.24, 2.35, 2.46, 2.48, 2.57, 2.65, 2.69, 2.7]}, "next_atom_beyond_those_A": 2.8, "Voronoi_volume_A3": 11.7, "from_the_nearest_Cu_site_A": 0.42, "Bader_charge_e": -0.76}, "emptiest_Cu_site_before_it_was_emptied": {"neighbours_A": {"Cu": [2.53, 2.53, 2.53, 2.53, 2.53, 2.53, 2.53, 2.53, 2.53, 2.53, 2.53, 2.53]}, "next_atom_beyond_those_A": 3.58, "Voronoi_volume_A3": 11.4}, "nearest_atom_to_that_site_now_A": 2.46, "F_to_that_A": 4.62, "over_the_lowest_form_eV": {"r²SCAN": 0.69}}], "lowest_form_over_the_lowest_state_of_F_here_eV": {"r²SCAN": 0.45, "PBEsol": 0.59, "RPBE": 0.4}, "main_hops": [{"hop": 1, "between_forms": ["A", "B"], "atoms_that_move_A": [["Cu", 2.44], ["F", 1.36]], "F_at_the_top": {"neighbours_A": {"Cu": [2.08, 2.16, 2.25, 2.45, 2.47, 2.63]}, "next_atom_beyond_those_A": 2.83, "Voronoi_volume_A3": 12.4, "Bader_charge_e": -0.76}, "top_over_its_two_ends_eV": {"r²SCAN": [1.04, 0.35]}, "top_over_the_lowest_form_eV": {"r²SCAN": 1.04}}], "lowest_route_in_any_direction": {"hops_in_a_repeat": 6, "repeat_A": 2.53, "highest_hop": 1, "migration_barrier_eV": {"r²SCAN": 1.04, "PBEsol": 1.06, "RPBE": 0.91}}}, {"defect": "F as an interstitial", "searched": {"PET-MAD": {"starts": 23, "forms": 2, "paths": 8}, "r²SCAN": {"forms": 2, "paths": 1}}, "forms": [{"form": "A", "F": {"neighbours_A": {"Cu": [2.05, 2.06, 2.06, 2.06, 2.06, 2.06]}, "next_atom_beyond_those_A": 3.12, "Voronoi_volume_A3": 8.6, "Bader_charge_e": -0.8}, "over_the_lowest_form_eV": {"r²SCAN": 0.0}}, {"form": "B", "F": {"neighbours_A": {"Cu": [1.92, 1.92, 1.93, 1.93]}, "next_atom_beyond_those_A": 2.99, "Voronoi_volume_A3": 9.8, "Bader_charge_e": -0.76}, "over_the_lowest_form_eV": {"r²SCAN": 0.01}}], "lowest_form_over_the_lowest_state_of_F_here_eV": {"r²SCAN": 0.9, "PBEsol": 1.0, "RPBE": 0.87}, "main_hops": [{"hop": 1, "between_forms": ["B", "A"], "atoms_that_move_A": [["F", 1.56]], "F_at_the_top": {"neighbours_A": {"Cu": [1.91, 1.92, 1.92]}, "next_atom_beyond_those_A": 2.33, "Voronoi_volume_A3": 9.3, "Bader_charge_e": -0.78}, "top_over_its_two_ends_eV": {"r²SCAN": [0.2, 0.21]}, "top_over_the_lowest_form_eV": {"r²SCAN": 0.21}}], "lowest_route_in_any_direction": {"hops_in_a_repeat": 2, "repeat_A": 2.53, "highest_hop": 1, "migration_barrier_eV": {"r²SCAN": 0.21, "PBEsol": 0.21, "RPBE": 0.16}}}], "at_the_boundary": [{"defect": "F on a site", "searched": {"PET-MAD": {"starts": 26, "forms": 10}, "r²SCAN": {"forms": 1}}, "forms": [{"form": "A", "F": {"height_A": 0.83, "neighbours_A": {"Cu": [2.01, 2.12, 2.15, 2.15]}, "next_atom_beyond_those_A": 2.6, "Voronoi_volume_A3": 11.9, "from_the_nearest_Cu_site_A": 0.86, "Bader_charge_e": -0.77}, "over_the_lowest_form_eV": {"r²SCAN": 0.0}}], "lowest_form_over_the_lowest_state_of_F_here_eV": {"r²SCAN": 0.0, "PBEsol": 0.0, "RPBE": 0.0}}, {"defect": "F in place of Cu, with one Cu vacancy", "searched": {"PET-MAD": {"starts": 207, "forms": 144, "paths": 318}, "r²SCAN": {"forms": 10, "paths": 9, "further_tops_looked_at": 6}}, "forms": [{"form": "A", "F": {"height_A": 0.98, "neighbours_A": {"Cu": [2.06, 2.14, 2.15, 2.17]}, "next_atom_beyond_those_A": 2.43, "Voronoi_volume_A3": 11.5, "from_the_nearest_Cu_site_A": 0.94, "Bader_charge_e": -0.78}, "emptiest_Cu_site_before_it_was_emptied": {"height_A": 1.13, "neighbours_A": {"Cu": [2.27, 2.36, 2.41, 2.41, 2.45, 2.45, 2.51, 2.51, 2.53, 2.68]}, "next_atom_beyond_those_A": 3.32, "Voronoi_volume_A3": 11.3}, "nearest_atom_to_that_site_now_A": 1.8, "F_to_that_A": 3.55, "over_the_lowest_form_eV": {"r²SCAN": 0.0}}, {"form": "B", "F": {"height_A": 0.82, "neighbours_A": {"Cu": [2.02, 2.11, 2.11, 2.21]}, "next_atom_beyond_those_A": 2.55, "Voronoi_volume_A3": 11.7, "from_the_nearest_Cu_site_A": 0.92, "Bader_charge_e": -0.77}, "emptiest_Cu_site_before_it_was_emptied": {"height_A": 1.13, "neighbours_A": {"Cu": [2.27, 2.36, 2.41, 2.41, 2.45, 2.45, 2.51, 2.51, 2.53, 2.68]}, "next_atom_beyond_those_A": 3.32, "Voronoi_volume_A3": 11.3}, "nearest_atom_to_that_site_now_A": 1.72, "F_to_that_A": 4.25, "over_the_lowest_form_eV": {"r²SCAN": 0.11}}, {"form": "C", "F": {"height_A": 1.28, "neighbours_A": {"Cu": [2.06, 2.07, 2.13, 2.21, 2.29]}, "next_atom_beyond_those_A": 3.01, "Voronoi_volume_A3": 11.3, "from_the_nearest_Cu_site_A": 1.0, "Bader_charge_e": -0.78}, "emptiest_Cu_site_before_it_was_emptied": {"height_A": 1.13, "neighbours_A": {"Cu": [2.27, 2.36, 2.41, 2.41, 2.45, 2.45, 2.51, 2.51, 2.53, 2.68]}, "next_atom_beyond_those_A": 3.32, "Voronoi_volume_A3": 11.3}, "nearest_atom_to_that_site_now_A": 1.76, "F_to_that_A": 4.5, "host_atoms_well_off_their_sites": 1, "over_the_lowest_form_eV": {"r²SCAN": 0.32}}, {"form": "D", "F": {"height_A": 0.02, "neighbours_A": {"Cu": [2.14, 2.14, 2.16, 2.36]}, "next_atom_beyond_those_A": 2.75, "Voronoi_volume_A3": 13.9, "from_the_nearest_Cu_site_A": 0.95, "Bader_charge_e": -0.76}, "emptiest_Cu_site_before_it_was_emptied": {"height_A": 1.13, "neighbours_A": {"Cu": [2.27, 2.36, 2.41, 2.41, 2.45, 2.45, 2.51, 2.51, 2.53, 2.68]}, "next_atom_beyond_those_A": 3.32, "Voronoi_volume_A3": 11.3}, "nearest_atom_to_that_site_now_A": 1.79, "F_to_that_A": 4.72, "over_the_lowest_form_eV": {"r²SCAN": 0.66}}, {"form": "E", "F": {"height_A": 0.0, "neighbours_A": {"Cu": [2.13, 2.13, 2.2, 2.21, 2.21, 2.22]}, "next_atom_beyond_those_A": 3.12, "Voronoi_volume_A3": 10.6, "from_the_nearest_Cu_site_A": 1.78, "Bader_charge_e": -0.79}, "emptiest_Cu_site_before_it_was_emptied": {"height_A": 0.0, "neighbours_A": {"Cu": [2.47, 2.47, 2.49, 2.49, 2.49, 2.49, 2.51, 2.51, 2.51, 2.51, 2.67]}, "next_atom_beyond_those_A": 3.33, "Voronoi_volume_A3": 11.8}, "nearest_atom_to_that_site_now_A": 1.61, "F_to_that_A": 3.28, "host_atoms_well_off_their_sites": 1, "over_the_lowest_form_eV": {"r²SCAN": 1.09}}], "lowest_form_over_the_lowest_state_of_F_here_eV": {"r²SCAN": 0.23, "PBEsol": 0.22, "RPBE": 0.18}, "main_hops": [{"hop": 1, "between_forms": ["one that isn't listed", "A"], "atoms_that_move_A": [["Cu", 1.51], ["Cu", 1.08], ["Cu", 1.01]], "Cu_at_the_top": {"height_A": 1.99, "neighbours_A": {"Cu": [2.3, 2.34, 2.4, 2.41, 2.42, 2.45, 2.68, 2.7, 2.84, 2.89, 2.92]}, "next_atom_beyond_those_A": 3.27, "Voronoi_volume_A3": 12.2, "Bader_charge_e": 0.02}, "top_over_the_lowest_form_eV": {"r²SCAN": 0.61}}, {"hop": 2, "between_forms": ["A", "one that isn't listed"], "atoms_that_move_A": [["Cu", 1.51], ["Cu", 1.07], ["Cu", 0.99]], "Cu_at_the_top": {"height_A": 1.99, "neighbours_A": {"Cu": [2.3, 2.35, 2.4, 2.41, 2.42, 2.45, 2.68, 2.7, 2.83, 2.89, 2.93]}, "next_atom_beyond_those_A": 3.26, "Voronoi_volume_A3": 12.3, "Bader_charge_e": 0.02}, "top_over_the_lowest_form_eV": {"r²SCAN": 0.62}}, {"hop": 3, "between_forms": ["A", "C"], "atoms_that_move_A": [["F", 2.9], ["Cu", 1.31]], "F_at_the_top": {"height_A": 0.09, "neighbours_A": {"Cu": [2.03, 2.1, 2.13, 2.18, 2.28, 2.41]}, "next_atom_beyond_those_A": 2.92, "Voronoi_volume_A3": 10.2, "Bader_charge_e": -0.79}, "top_over_its_two_ends_eV": {"r²SCAN": [0.67, 0.34]}, "top_over_the_lowest_form_eV": {"r²SCAN": 0.67}}, {"hop": 4, "between_forms": ["one that isn't listed", "one that isn't listed"], "atoms_that_move_A": [["Cu", 2.43]], "Cu_at_the_top": {"height_A": 1.24, "neighbours_A": {"F": [2.26], "Cu": [2.38, 2.41, 2.49, 2.5, 2.72, 2.82]}, "next_atom_beyond_those_A": 2.95, "Voronoi_volume_A3": 14.1, "Bader_charge_e": 0.19}, "top_over_the_lowest_form_eV": {"r²SCAN": 1.15}}, {"hop": 5, "between_forms": ["E", "one that isn't listed"], "atoms_that_move_A": [["F", 3.46], ["Cu", 1.1]], "F_at_the_top": {"height_A": 0.07, "neighbours_A": {"Cu": [1.97, 1.98, 2.0]}, "next_atom_beyond_those_A": 2.52, "Voronoi_volume_A3": 12.5, "Bader_charge_e": -0.77}, "top_over_the_lowest_form_eV": {"r²SCAN": 1.21}}, {"hop": 6, "between_forms": ["E", "D"], "atoms_that_move_A": [["Cu", 2.87], ["F", 1.29], ["Cu", 1.08]], "F_at_the_top": {"height_A": 0.0, "neighbours_A": {"Cu": [2.05, 2.08, 2.09, 2.21, 2.21]}, "next_atom_beyond_those_A": 2.75, "Voronoi_volume_A3": 10.7, "Bader_charge_e": -0.77}, "top_over_its_two_ends_eV": {"r²SCAN": [0.16, 0.58]}, "top_over_the_lowest_form_eV": {"r²SCAN": 1.25}}], "lowest_route_along_[001]": {"highest_hop": 3, "migration_barrier_eV": {"r²SCAN": 0.67, "PBEsol": 0.66, "RPBE": 0.6}}, "lowest_route_along_[2-30]": {"hops_in_a_repeat": 11, "repeat_A": {"[001]": 1.79, "[2-30]": 6.45}, "highest_hop": 6, "migration_barrier_eV": {"r²SCAN": 1.25, "PBEsol": 1.31, "RPBE": 1.1}}}, {"defect": "F as an interstitial", "searched": {"PET-MAD": {"starts": 72, "forms": 18, "paths": 107}, "r²SCAN": {"forms": 4, "paths": 5, "further_tops_looked_at": 24}}, "forms": [{"form": "A", "F": {"height_A": 0.0, "neighbours_A": {"Cu": [2.12, 2.13, 2.19, 2.2, 2.27, 2.27]}, "next_atom_beyond_those_A": 3.07, "Voronoi_volume_A3": 10.7, "Bader_charge_e": -0.79}, "over_the_lowest_form_eV": {"r²SCAN": 0.0}}, {"form": "B", "F": {"height_A": 0.0, "neighbours_A": {"Cu": [2.03, 2.07, 2.07]}, "next_atom_beyond_those_A": 2.37, "Voronoi_volume_A3": 10.6, "Bader_charge_e": -0.77}, "over_the_lowest_form_eV": {"r²SCAN": 0.13}}, {"form": "C", "F": {"height_A": 0.59, "neighbours_A": {"Cu": [2.01, 2.07, 2.13, 2.23]}, "next_atom_beyond_those_A": 2.68, "Voronoi_volume_A3": 12.1, "Bader_charge_e": -0.76}, "host_atoms_well_off_their_sites": 1, "over_the_lowest_form_eV": {"r²SCAN": 0.55}}, {"form": "D", "F": {"height_A": 1.92, "neighbours_A": {"Cu": [2.0, 2.07, 2.14, 2.14]}, "next_atom_beyond_those_A": 2.49, "Voronoi_volume_A3": 10.4, "Bader_charge_e": -0.77}, "host_atoms_well_off_their_sites": 1, "over_the_lowest_form_eV": {"r²SCAN": 1.5}}], "lowest_form_over_the_lowest_state_of_F_here_eV": {"r²SCAN": 0.14, "PBEsol": 0.13, "RPBE": 0.16}, "main_hops": [{"hop": 1, "between_forms": ["B", "A"], "atoms_that_move_A": [["F", 0.86]], "F_at_the_top": {"height_A": 0.0, "neighbours_A": {"Cu": [2.03, 2.07, 2.07]}, "next_atom_beyond_those_A": 2.37, "Voronoi_volume_A3": 10.6, "Bader_charge_e": -0.77}, "top": "Its higher end, as no barrier was found between the two.", "top_over_its_two_ends_eV": {"r²SCAN": [0.0, 0.13]}, "top_over_the_lowest_form_eV": {"r²SCAN": 0.13}}, {"hop": 2, "between_forms": ["B", "B"], "atoms_that_move_A": [["F", 2.68]], "F_at_the_top": {"height_A": 0.45, "neighbours_A": {"Cu": [1.92, 1.97, 2.1, 2.29, 2.29]}, "next_atom_beyond_those_A": 2.9, "Voronoi_volume_A3": 11.2, "Bader_charge_e": -0.78}, "top_over_its_two_ends_eV": {"r²SCAN": [0.5, 0.5]}, "top_over_the_lowest_form_eV": {"r²SCAN": 0.63}}, {"hop": 3, "between_forms": ["C", "B"], "atoms_that_move_A": [["Cu", 2.05], ["F", 1.21]], "F_at_the_top": {"height_A": 0.07, "neighbours_A": {"Cu": [2.06, 2.07, 2.18, 2.22, 2.23]}, "next_atom_beyond_those_A": 2.7, "Voronoi_volume_A3": 11.1, "Bader_charge_e": -0.77}, "top_over_its_two_ends_eV": {"r²SCAN": [0.27, 0.69]}, "top_over_the_lowest_form_eV": {"r²SCAN": 0.82}}, {"hop": 4, "between_forms": ["D", "A"], "atoms_that_move_A": [["F", 2.77], ["Cu", 1.4]], "F_at_the_top": {"height_A": 1.92, "neighbours_A": {"Cu": [2.0, 2.07, 2.14, 2.14]}, "next_atom_beyond_those_A": 2.49, "Voronoi_volume_A3": 10.4, "Bader_charge_e": -0.77}, "top": "Its higher end, as no barrier was found between the two.", "top_over_its_two_ends_eV": {"r²SCAN": [0.0, 1.5]}, "top_over_the_lowest_form_eV": {"r²SCAN": 1.5}}, {"hop": 5, "between_forms": ["D", "C"], "atoms_that_move_A": [["F", 3.34], ["Cu", 2.02], ["Cu", 1.26]], "F_at_the_top": {"height_A": 1.35, "neighbours_A": {"Cu": [1.96, 1.99, 2.02, 2.06]}, "next_atom_beyond_those_A": 2.61, "Voronoi_volume_A3": 10.0, "Bader_charge_e": -0.77}, "top_over_its_two_ends_eV": {"r²SCAN": [0.14, 1.09]}, "top_over_the_lowest_form_eV": {"r²SCAN": 1.64}}], "lowest_route_along_[001]": {"hops_in_a_repeat": 3, "repeat_A": {"[001]": 3.58, "[2-30]": 0.0}, "highest_hop": 2, "migration_barrier_eV": {"r²SCAN": 0.63, "PBEsol": 0.66, "RPBE": 0.54}}, "lowest_route_along_[2-30]": {"hops_in_a_repeat": 4, "repeat_A": {"[001]": 1.79, "[2-30]": 6.45}, "highest_hop": 5, "migration_barrier_eV": {"r²SCAN": 1.64, "PBEsol": 1.67, "RPBE": 1.45}}}], "result": {"in the perfect crystal": {"carried_in_r²SCAN_by": "F as an interstitial", "activation_energy_eV": {"r²SCAN": 1.11, "PBEsol": 1.21, "RPBE": 1.04}}, "along [001]": {"carried_in_r²SCAN_by": "F as an interstitial", "activation_energy_eV": {"r²SCAN": 0.76, "PBEsol": 0.8, "RPBE": 0.7}}, "along [2-30]": {"carried_in_r²SCAN_by": "F in place of Cu, with one Cu vacancy", "activation_energy_eV": {"r²SCAN": 1.48, "PBEsol": 1.53, "RPBE": 1.28}}, "segregation_energy_eV_negative_if_bound": {"r²SCAN": -1.09, "PBEsol": -1.01, "RPBE": -0.92}, "easiest_top_over_the_lowest_state_in_the_perfect_crystal_eV": {"r²SCAN": -0.33, "PBEsol": -0.22, "RPBE": -0.22}, "easiest_direction_less_the_perfect_crystal_eV": {"r²SCAN": -0.34, "PBEsol": -0.41, "RPBE": -0.34}, "agreement": "The methods agree on the sign. In r²SCAN, PBEsol and RPBE the activation energy is lower along the boundary. They span 0.07 eV, or 17% of the largest.", "with_the_segregation_energy_counted": {"about": "That difference plus the segregation energy is the change in the activation energy of the flux of F, while it's dilute and in equilibrium with the perfect crystal. A strongly bound one soon fills its sites, and then gains less.", "easiest_direction_less_the_perfect_crystal_eV": {"r²SCAN": -1.43, "PBEsol": -1.43, "RPBE": -1.26}, "agreement": "The methods agree on the sign. In r²SCAN, PBEsol and RPBE that flux has a lower activation energy along the boundary. They span 0.17 eV, or 12% of the largest."}, "log10_rates": {"about": "The common logarithm of (kT/h) exp(−E/kT), per second, with that activation energy as E. The prefactor is assumed, and entropies and correlation are left out, so it may be off by a few powers of ten.", "at_100_C": {"easiest direction": {"r²SCAN": 2.6, "PBEsol": 2.1, "RPBE": 3.4, "spread": 1.3}, "perfect crystal": {"r²SCAN": -2.1, "PBEsol": -3.5, "RPBE": -1.2, "spread": 2.3}}, "at_400_C": {"easiest direction": {"r²SCAN": 7.5, "PBEsol": 7.2, "RPBE": 7.9, "spread": 0.7}, "perfect crystal": {"r²SCAN": 4.8, "PBEsol": 4.1, "RPBE": 5.4, "spread": 1.3}}}}, "structures": {"of": "F as an interstitial, at the boundary, relaxed in r²SCAN", "cell_A": [[5.3635, 6.4461, 0.0], [-5.3635, 6.4461, 0.0], [0.0, 0.0, 25.2424]], "boundary_at_z_A": 12.62, "symbols": "Cu Cu Cu Cu Cu Cu Cu Cu Cu Cu Cu Cu Cu Cu Cu Cu Cu Cu Cu Cu Cu Cu Cu Cu Cu Cu Cu Cu Cu Cu Cu Cu Cu Cu Cu Cu Cu Cu Cu Cu Cu Cu Cu Cu Cu Cu Cu Cu Cu Cu Cu Cu Cu Cu Cu Cu Cu Cu Cu Cu Cu Cu Cu Cu Cu Cu Cu Cu Cu Cu Cu Cu Cu Cu Cu Cu Cu Cu Cu Cu Cu Cu Cu Cu Cu Cu Cu Cu Cu Cu Cu Cu Cu Cu Cu Cu Cu Cu Cu Cu Cu Cu Cu Cu Cu Cu Cu Cu Cu Cu Cu Cu Cu Cu Cu Cu Cu Cu Cu Cu Cu Cu Cu Cu Cu Cu Cu Cu Cu Cu Cu Cu Cu Cu Cu Cu Cu Cu Cu Cu Cu Cu Cu Cu Cu Cu Cu Cu Cu Cu F", "lowest_form_A": [[-0.0, 8.95, 0.0], [1.79, 12.72, 0.0], [-0.0, 11.37, 1.13], [1.79, 7.45, 1.27], [1.79, 9.88, 1.74], [1.79, 9.88, 23.51], [1.79, 7.45, 23.97], [-0.0, 11.37, 24.11], [1.79, 2.5, 0.0], [3.58, 6.27, 0.0], [1.79, 4.93, 1.13], [3.58, 1.01, 1.27], [3.58, 3.43, 1.74], [3.58, 3.43, 23.51], [3.58, 1.01, 23.97], [1.79, 4.93, 24.11], [3.58, 8.95, 0.0], [5.36, 12.72, 0.0], [3.58, 11.37, 1.13], [5.36, 7.45, 1.27], [5.36, 9.88, 1.74], [5.36, 9.88, 23.51], [5.36, 7.45, 23.97], [3.58, 11.37, 24.11], [1.79, 12.4, 2.44], [0.0, 8.45, 2.7], [0.0, 10.87, 3.43], [1.79, 6.95, 3.8], [1.79, 9.4, 4.26], [1.79, 11.88, 4.86], [0.0, 7.93, 5.24], [0.0, 10.38, 5.83], [-1.79, 6.43, 6.28], [1.79, 8.91, 6.73], [1.79, 11.38, 7.32], [0.0, 7.41, 7.71], [0.01, 9.9, 8.28], [0.01, 12.36, 8.77], [1.79, 8.42, 9.15], [1.79, 10.87, 9.83], [-0.0, 6.89, 10.15], [0.05, 9.42, 10.79], [0.05, 11.87, 11.32], [1.79, 7.91, 11.49], [-0.01, 6.54, 12.62], [1.79, 10.33, 12.62], [1.79, 7.91, 13.76], [0.05, 11.87, 13.92], [0.05, 9.42, 14.45], [0.0, 6.89, 15.1], [1.79, 10.87, 15.41], [1.79, 8.42, 16.09], [0.01, 12.36, 16.48], [0.01, 9.9, 16.96], [0.0, 7.41, 17.54], [1.79, 11.38, 17.92], [1.79, 8.91, 18.51], [-1.79, 6.43, 18.96], [0.0, 10.38, 19.41], [0.0, 7.93, 20.0], [1.79, 11.88, 20.38], [1.79, 9.4, 20.98], [1.79, 6.95, 21.44], [0.0, 10.87, 21.82], [0.0, 8.45, 22.54], [1.79, 12.4, 22.8], [3.58, 5.95, 2.44], [1.79, 2.0, 2.7], [1.79, 4.42, 3.43], [3.58, 0.5, 3.8], [3.58, 2.95, 4.26], [3.58, 5.44, 4.86], [1.79, 1.48, 5.24], [1.79, 3.94, 5.83], [0.0, -0.02, 6.28], [3.58, 2.46, 6.73], [3.58, 4.92, 7.32], [1.79, 0.98, 7.71], [1.79, 3.46, 8.27], [1.79, 5.89, 8.76], [3.6, 1.98, 9.14], [3.61, 4.41, 9.86], [1.79, 0.46, 10.16], [1.79, 2.92, 10.64], [1.79, 5.47, 11.23], [3.61, 1.49, 11.47], [1.79, 0.2, 12.62], [3.97, 3.86, 12.62], [3.61, 1.49, 13.77], [1.79, 5.47, 14.01], [1.79, 2.92, 14.61], [1.79, 0.46, 15.09], [3.61, 4.41, 15.38], [3.6, 1.98, 16.1], [1.79, 5.89, 16.48], [1.79, 3.46, 16.98], [1.79, 0.98, 17.53], [3.58, 4.92, 17.92], [3.58, 2.46, 18.52], [0.0, -0.02, 18.96], [1.79, 3.94, 19.41], [1.79, 1.48, 20.0], [3.58, 5.43, 20.38], [3.58, 2.95, 20.98], [3.58, 0.5, 21.44], [1.79, 4.42, 21.82], [1.79, 2.0, 22.54], [3.58, 5.95, 22.8], [5.36, 12.4, 2.44], [3.58, 8.45, 2.7], [3.58, 10.87, 3.43], [5.36, 6.95, 3.8], [5.36, 9.4, 4.26], [5.36, 11.88, 4.86], [3.57, 7.93, 5.24], [3.57, 10.38, 5.83], [1.79, 6.42, 6.29], [5.36, 8.91, 6.73], [5.36, 11.37, 7.32], [3.57, 7.41, 7.71], [3.57, 9.9, 8.28], [3.57, 12.36, 8.77], [5.34, 8.43, 9.14], [5.33, 10.86, 9.86], [3.58, 6.89, 10.15], [3.53, 9.42, 10.79], [3.53, 11.87, 11.32], [5.33, 7.94, 11.47], [3.58, 6.54, 12.62], [4.96, 10.3, 12.62], [5.33, 7.94, 13.77], [3.53, 11.87, 13.92], [3.53, 9.42, 14.45], [3.58, 6.89, 15.1], [5.33, 10.86, 15.38], [5.34, 8.42, 16.1], [3.57, 12.36, 16.48], [3.57, 9.9, 16.96], [3.57, 7.41, 17.54], [5.36, 11.37, 17.92], [5.36, 8.91, 18.52], [1.79, 6.42, 18.96], [3.57, 10.38, 19.41], [3.58, 7.93, 20.01], [5.36, 11.88, 20.38], [5.36, 9.4, 20.98], [5.36, 6.95, 21.44], [3.58, 10.87, 21.82], [3.58, 8.45, 22.54], [5.36, 12.4, 22.8], [1.78, 3.67, 12.62]], "top_of_the_easiest_route_A": [[0.0, 8.95, 0.0], [1.79, 12.72, 0.0], [0.0, 11.37, 1.13], [1.79, 7.45, 1.27], [1.79, 9.88, 1.74], [1.79, 9.88, 23.51], [1.79, 7.45, 23.97], [0.0, 11.37, 24.11], [1.79, 2.5, 0.0], [3.58, 6.27, 0.0], [1.79, 4.93, 1.13], [3.58, 1.01, 1.27], [3.58, 3.43, 1.74], [3.58, 3.43, 23.51], [3.58, 1.01, 23.97], [1.79, 4.93, 24.11], [3.58, 8.95, 0.0], [5.36, 12.72, 0.0], [3.58, 11.37, 1.13], [5.36, 7.45, 1.27], [5.36, 9.88, 1.74], [5.36, 9.88, 23.51], [5.36, 7.45, 23.97], [3.58, 11.37, 24.11], [1.79, 12.4, 2.44], [0.0, 8.46, 2.71], [0.0, 10.88, 3.43], [1.79, 6.96, 3.8], [1.79, 9.41, 4.27], [1.78, 11.9, 4.87], [-0.0, 7.95, 5.24], [0.0, 10.4, 5.85], [-1.8, 6.46, 6.28], [1.79, 8.94, 6.74], [1.78, 11.4, 7.33], [-0.0, 7.45, 7.72], [0.0, 9.92, 8.33], [0.0, 12.38, 8.77], [1.8, 8.46, 9.16], [1.77, 10.88, 9.87], [0.0, 6.99, 10.16], [0.0, 9.42, 10.92], [0.0, 11.82, 11.34], [1.9, 8.03, 11.48], [0.0, 6.89, 12.6], [1.89, 10.33, 12.62], [1.87, 7.93, 13.76], [0.0, 11.61, 13.86], [0.0, 9.29, 14.37], [0.0, 6.87, 15.07], [1.81, 10.78, 15.34], [1.78, 8.38, 16.1], [0.0, 12.3, 16.41], [0.0, 9.86, 16.91], [0.0, 7.38, 17.54], [1.78, 11.34, 17.89], [1.78, 8.88, 18.51], [-1.79, 6.4, 18.97], [-0.0, 10.36, 19.4], [0.0, 7.9, 20.01], [1.78, 11.86, 20.37], [1.78, 9.38, 20.98], [1.79, 6.94, 21.45], [0.0, 10.86, 21.81], [0.0, 8.44, 22.54], [1.78, 12.39, 22.8], [3.58, 5.96, 2.44], [1.79, 2.01, 2.71], [1.79, 4.43, 3.43], [3.57, 0.52, 3.8], [3.58, 2.97, 4.27], [3.58, 5.45, 4.87], [1.79, 1.51, 5.24], [1.79, 3.97, 5.83], [-0.0, 0.01, 6.28], [3.58, 2.49, 6.75], [3.59, 4.95, 7.33], [1.77, 1.01, 7.71], [1.79, 3.5, 8.28], [1.81, 5.96, 8.75], [3.56, 2.02, 9.16], [3.6, 4.43, 9.87], [1.76, 0.5, 10.14], [1.73, 3.08, 10.75], [1.85, 5.54, 11.24], [3.46, 1.58, 11.48], [1.8, 0.03, 12.64], [3.47, 3.88, 12.62], [3.5, 1.48, 13.77], [1.73, 5.39, 13.91], [1.76, 2.92, 14.54], [1.87, 0.36, 15.15], [3.55, 4.34, 15.35], [3.58, 1.93, 16.1], [1.76, 5.85, 16.5], [1.79, 3.41, 16.98], [1.8, 0.93, 17.55], [3.59, 4.89, 17.89], [3.59, 2.44, 18.51], [0.0, -0.05, 18.94], [1.8, 3.91, 19.42], [1.79, 1.46, 20.01], [3.58, 5.42, 20.37], [3.58, 2.94, 20.98], [3.57, 0.49, 21.45], [1.79, 4.41, 21.82], [1.79, 2.0, 22.54], [3.58, 5.94, 22.8], [5.36, 12.4, 2.44], [3.58, 8.46, 2.71], [3.57, 10.88, 3.43], [5.36, 6.97, 3.8], [5.36, 9.42, 4.27], [5.36, 11.9, 4.85], [3.58, 7.95, 5.24], [3.57, 10.41, 5.83], [1.8, 6.46, 6.28], [5.36, 8.95, 6.74], [5.36, 11.42, 7.3], [3.59, 7.46, 7.71], [3.57, 9.95, 8.28], [3.56, 12.41, 8.75], [5.36, 8.49, 9.18], [5.36, 10.98, 9.76], [3.61, 6.95, 10.14], [3.63, 9.52, 10.75], [3.52, 11.99, 11.24], [5.36, 7.84, 11.51], [3.56, 6.47, 12.64], [5.36, 10.98, 12.28], [5.36, 7.47, 13.93], [3.64, 11.84, 13.91], [3.61, 9.37, 14.54], [3.49, 6.8, 15.15], [5.36, 10.86, 15.5], [5.36, 8.37, 16.13], [3.61, 12.3, 16.5], [3.57, 9.85, 16.98], [3.57, 7.38, 17.55], [5.36, 11.33, 17.98], [5.36, 8.88, 18.54], [1.79, 6.4, 18.97], [3.56, 10.36, 19.42], [3.57, 7.91, 20.01], [5.36, 11.86, 20.4], [5.36, 9.39, 20.98], [5.36, 6.94, 21.43], [3.57, 10.86, 21.82], [3.58, 8.44, 22.54], [5.36, 12.39, 22.81], [0.0, 2.79, 13.07]]}, "notes_on_the_results": {"doubts": ["For F as an interstitial, at the boundary: its highest hop along [2-30] moves 3 atoms at once, by 6.6 Å in all, in a cell only 8.4 Å wide, so its barrier may depend on that width."]}, "run_times": ["search for forms and paths on the learned potential PET-MAD, 23 runs (107 to 151 atoms): 2 to 386 s each on 8 vCPUs (AMD EPYC, Intel Xeon).", "search for forms and paths on the learned potential PET-MAD, 2 runs (149 to 151 atoms): 1,887 to 2,487 s each on 16 vCPUs (Intel Xeon).", "force constants on the learned potential PET-MAD, from which DFT's optimiser starts, 15 runs (149 to 151 atoms): 45 to 342 s each on 8 vCPUs (AMD EPYC, Intel Xeon).", "r²SCAN relaxations of forms, paths and saddles in the DFT code, 22 runs (149 to 151 atoms): 10 to 166 s each on one H100.", "r²SCAN single point, with a search for lower electronic states, in the DFT code, 27 runs (107 to 151 atoms): 37 to 70 s each on one H100.", "PBEsol stresses of the perfect crystal, for its lattice, in the DFT code (1 atoms): 4 s on 16 vCPUs (AMD EPYC).", "PBEsol single point, with a search for lower electronic states, in the DFT code, 15 runs (107 to 151 atoms): 23 to 50 s each on one H100.", "RPBE stresses of the perfect crystal, for its lattice, in the DFT code (1 atoms): 5 s on 16 vCPUs (AMD EPYC).", "RPBE single point, with a search for lower electronic states, in the DFT code, 15 runs (107 to 151 atoms): 25 to 56 s each on one H100.", "PBEsol single point, with a search for lower electronic states, in the DFT code, 2 runs (108 to 150 atoms): 281 to 736 s each on 16 vCPUs (AMD EPYC, Intel Xeon 6975P-C).", "RPBE single point, with a search for lower electronic states, in the DFT code, 2 runs (108 to 150 atoms): 298 to 835 s each on 16 vCPUs (AMD EPYC, AMD EPYC 9755).", "r²SCAN relaxations of forms, paths and saddles in the DFT code, 7 runs (107 to 109 atoms): 217 to 659 s each on 8 vCPUs (AMD EPYC 9755, Intel Xeon).", "r²SCAN single point, with a search for lower electronic states, in the DFT code (108 atoms): 474 s on 16 vCPUs (AMD EPYC)."]}